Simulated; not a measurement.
{"formula": "Zn2PN3", "space_group": "Cmc2_1", "property": "the band gap in LAK, TASK, mTASK or HLE17, semilocal stand-ins for a hybrid", "method": {"name": "a meta-GGA made for gaps, starting from the crystal as relaxed in r²SCAN", "program": "VASP 6.6.1", "settings": {"functional": "mTASK"}, "run_in": "mTASK", "in_general": "Each meta-GGA is self-consistent on the ground state's structure and magnetic order, without spin–orbit coupling. Against measured gaps, our mean signed errors for s–p semiconductors and for insulators over 4.5 eV were: TASK +0.1 and −0.5 eV, mTASK +0.4 and +0.5, LAK −0.2 and −2.4, HLE17 −0.3 and −1.7, and r²SCAN −0.6 and −2.5. All were low for oxides with empty d shells, and TASK averaged −0.7 in oxides and fluorides. VASP gives the levels, and our own scripts find the band edges. Any check in GPAW calls Libxc through a wrapper of our own for LAK and HLE17, and makes some of its PAW files afresh."}, "structure": {"cell": {"a": 9.329, "b": 5.448, "c": 4.931}, "sites": [["Zn", "8b", 0.165, 0.1593, 0], ["P", "4a", 0, 0.3401, 0.4871], ["N", "4a", 0, 0.3811, 0.8335], ["N", "8b", 0.1445, 0.1958, 0.4043]], "relaxed_in": "r²SCAN", "starting_structure": "a calculated one from the Materials Project"}, "values": {"band_gap_in_mTASK_in_eV": 3.75, "excess_of_the_least_direct_gap_over_the_band_gap_in_mTASK_in_eV": 0.75}, "notes_on_the_results": {"notes": ["Band gap in mTASK, by VASP, on the structure that r²SCAN gave: 3.75 eV, indirect, from a point near k = (0, 0.67, 0) to Γ. The least direct gap is 4.50 eV, at Γ. Here k is in the reciprocal axes of the conventional cell.", "Band gap in r²SCAN itself, by our DFT code in the ground state: 3.12 eV, indirect, from a point near k = (1, 0.32, 0) to Γ."]}, "run_times": {"this_calculation": ["VASP, mTASK ground state and band-edge search (12 atoms, 72 k-points): 2.2 min on 16 vCPUs (AMD EPYC)."]}}